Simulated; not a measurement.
{"formula": "ZnNiCr4S8", "space_group": "F-43m", "property": "vacancy", "of": {"defect": "Ni vacancy", "charge": 0}, "method": {"name": "r²SCAN supercell, relaxed in a fixed cell", "program": "dft", "known_error": "In 25 pure metals the vacancy's energy was 0.3 eV from the measured one on average and up to 1.1 eV off, and five vacancies other than O's in compounds with a gap were 0.2 to 1.1 eV too low; no alloy or metallic compound was checked, and of magnetic compounds only two oxides, whose O vacancies were 0.3 and 0.9 eV too high."}, "notes": ["It is in a ferrimagnetic supercell of 84 atoms that repeats every 12.1 Å.", "In the compound the chemical potential of Ni is at most its element's, and wherever it is lower, the vacancy costs less by as much.", "This functional tends to spread holes that may really be localised, with a distortion and a deep level, and no starting structure was made to localise a single one.", "Only the neutral defect was calculated, though in a crystal with a gap a charged one may cost less.", "The remaining notes are on the crystal's structure and ground state.", "r²SCAN's large moments can open a gap in a chalcogenide or pnictide of Fe, Co or Ni that is really a metal, as FeSe is, though a real gap may also be over twice as wide.", "r²SCAN can choose the wrong magnetic order, or give one to a crystal that really has none."], "caution": "Some of these results are doubtful; see the notes after them.", "values": {"formation_energy_with_its_atom_put_in_its_element_eV": 1.74, "the_same_with_no_atom_moved_eV": 1.86, "element_as": "ferromagnetic fcc Ni (space group Fm-3m)", "change_of_net_moment_muB": 0.0}, "structure": {"cell": {"a": 9.935}, "sites": [["Zn", "4a", 0, 0, 0], ["Ni", "4c", 0.25, 0.25, 0.25], ["Cr", "16e", 0.6243, 0.6243, 0.6243], ["S", "16e", 0.3824, 0.3824, 0.3824], ["S", "16e", 0.8654, 0.8654, 0.8654]], "relaxed_in": "r²SCAN", "starting_structure": "a calculated one, made by putting other elements into a structure from the Materials Project or the Crystallography Open Database and relaxing it with the learned potential PET-OMat"}, "ground_state": {"method": "r²SCAN", "program": "dft", "energy_above_hull_meV_per_atom": 3, "magnetic_order": "ferrimagnetic"}, "notes_on_the_results": {"notes": ["Relaxing moves the nearest atoms: 4 S by 0.05 Å outwards on average.", "The crystal's gap in r²SCAN is 0.33 eV, and the vacancy leaves 2.0 holes in the valence band or near it. Electrons or holes crowd the band of so small a cell, and an estimate of that, 0.21 eV, has been taken off the energy. Even so, the vacancy's energy can lie 0.5 eV from a lone one's.", "The vacancy is set against the supercell relaxed without it, which lies 0.03 eV under the undistorted crystal. A learned potential (PET-OMat) gave DFT its first guess, and found no other low minimum by pushing the atoms around this vacancy. Two further starting structures for DFT had a new bond between two of the vacancy's anions. Those gave no clearly lower form.", "The remaining notes are on the crystal's structure and ground state.", "A distortion to a lower symmetry strains the crystal by up to 1.3% and shifts atoms by up to 0.05 Å, which is averaged out in the structure that is given."]}, "run_times": {"this_property": ["The learned potential PET-OMat, relaxations of a supercell with a vacancy (83 atoms, 1 defect position): 56 s on 16 vCPUs (AMD EPYC).", "r²SCAN relaxation in a fixed cell, 4 runs (8 k-points, spin-polarised): from 1.8 min to 5.6 min (both of those: 83 atoms, 10 steps) on 16 vCPUs, summing to 15 min.", "r²SCAN single point, 7 runs (spin-polarised): from 34 s (28 atoms, 81 k-points) to 5.3 min (84 atoms, 3×3×3 k-mesh) on 16 vCPUs, summing to 16 min.", "r²SCAN single point (28 atoms, 24 k-points, spin-polarised): 48 s on 4 vCPUs (Intel Xeon).", "Together these used 8.5 vCPU-hours.", "Its runs, timed or not, include those on the perfect crystal, but not any shared ones behind its element's energy."]}}